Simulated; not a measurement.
{"formula": "Sr2Ir3", "space_group": "Cmce", "property": "relaxed structure and formation energy", "method": {"name": "r²SCAN", "program": "dft", "known_error": "On alloys and other crystals with few anions or none in our tests, it missed measured formation enthalpies by 0.05 eV per atom and volumes by 1.5% on average. Its competing phases and elements may have used any of our builds. Put on one zero, their energies agreed within 0.13 meV per atom in nine of ten, but about one magnetic run in fifty ended in another state."}, "notes": ["A learned potential took the relaxation's first steps, and DFT finished it. No distortion of lower symmetry was looked for, except any that an order of spins or orbitals brings, so the crystal may be unstable against one.", "The values with spin–orbit coupling rest on a further run, with no atom moved. All the others leave it out.", "The hull is built from a list of measured and predicted phases of these elements, in the same method. Most of those were relaxed by a learned potential and then loosely by DFT, which in a few left the potential's cell as it was.", "In our tests the cohesive energies of 22 transition metals missed by 0.4 eV per atom on average, and a compound carries its elements' errors in proportion.", "The states at the Fermi level are averaged over about 0.1 eV.", "A label such as Ir1 counts that element's sites, in the structure's order.", "The formation energy is relative to fcc Sr (ferromagnetic in r²SCAN, unlike the real metal; the moments lower that metal by about 8 meV per Sr atom) and fcc Ir."], "values": {"formation_energy_eV_per_atom": -0.331, "energy_above_hull_meV_per_atom": 41, "cohesive_energy_eV_per_atom": 5.32, "band_gap_eV": 0.0, "states_at_fermi_level_per_eV_per_atom": 0.55, "unenhanced_sommerfeld_coefficient_mJ_per_K2_per_mol_of_atoms": 1.29, "density_g_per_cm3": 10.97, "volume_Å3_per_atom": 22.75, "magnetic_order": "none", "formation_energy_with_spin_orbit_eV_per_atom": -0.332, "band_gap_with_spin_orbit_eV": 0.0, "states_at_fermi_level_with_spin_orbit_per_eV_per_atom": 0.59, "dimensions_of_bonding": 3, "is_polar": false, "nearest_neighbours_Å": {"Ir–Ir": 2.59, "Sr–Ir": 3.17}, "neighbours": {"Sr": "10 Ir at 3.17 to 3.79 Å and 5 Sr (2 at 3.62, 2 at 3.64 and 1 at 3.70 Å)", "Ir1": "4 Ir at 2.59 Å and 8 Sr (4 at 3.18, 2 at 3.71 and 2 at 3.79 Å) [distorted icosahedron]", "Ir2": "4 Ir at 2.59 Å and 6 Sr (2 at 3.17, 2 at 3.19 and 2 at 3.32 Å)"}, "lowest_mixture_of_other_formulas": [{"formula": "SrIr2", "space_group": "P4_132", "share_of_atoms": 0.6, "formation_energy_eV_per_atom": -0.379, "structure_is_from": "our own calculations"}, {"formula": "SrIr", "space_group": "P6_3/mmc", "share_of_atoms": 0.4, "formation_energy_eV_per_atom": -0.361, "structure_is_by_analogy": true}], "energy_above_that_mixture_meV_per_atom": 41}, "structure": {"cell": {"a": 5.172, "b": 10.775, "c": 8.166}, "sites": [["Sr", "8f", 0, 0.156, 0.4047], ["Ir", "4a", 0, 0, 0], ["Ir", "8e", 0.25, 0.4141, 0.25]], "relaxed_in": "r²SCAN", "before_relaxation": {"source": "a calculated one from the Alexandria database", "space_group": "Cmce", "cell": {"a": 5.201, "b": 10.796, "c": 8.249}, "sites": [["Sr", "8f", 0, 0.156, 0.4043], ["Ir", "4a", 0, 0, 0], ["Ir", "8e", 0.25, 0.4135, 0.25]]}}, "notes_on_the_results": {"notes": ["Another structure of this formula, one built by analogy with a form of Mg₂Ir₃, in space group C2/m, lies 167 meV per atom above the crystal.", "No lower state came from starting with parallel or opposed spins. The first, coarse run had moments, which died in the relaxation."]}, "run_times": {"relaxation_and_ground_state": ["The learned potential PET-MAD, first guess at the structure, which DFT may not use (10 atoms): 12 s on 4 vCPUs (AMD EPYC).", "r²SCAN single point, 8 runs (10 atoms): from 16 s (180 k-points, light settings) to 48 s (180 k-points, spin-polarised, light settings) on 4 vCPUs (AMD EPYC), summing to 4.3 min.", "r²SCAN single point, 3 runs (spin-polarised, light settings): from 11 s (10 atoms, 180 k-points) to 42 s (20 atoms, 90 k-points) on 16 vCPUs (AMD EPYC), summing to 72 s.", "r²SCAN relaxation, 3 runs (10 atoms): from 14 s (400 k-points, 4 steps) to 28 s (180 k-points, spin-polarised, 9 steps) on 16 vCPUs (AMD EPYC), summing to 67 s.", "r²SCAN single point with band energies (10 atoms, 240 k-points, bands at 168 k-points): 21 s on 16 vCPUs (AMD EPYC).", "r²SCAN single point with density of states (10 atoms, 108 k-points, 864-point k-mesh for the density of states): 13 s on 16 vCPUs (AMD EPYC).", "r²SCAN+SOC single point with density of states (10 atoms, 108 k-points, 864-point k-mesh for the density of states): 34 s on 16 vCPUs (AMD EPYC).", "Together these used 73 vCPU-minutes."]}}